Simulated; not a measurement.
{"formula": "Li5Hg4Pb", "space_group": "P4/mmm", "property": "electric field gradients and quadrupole couplings", "method": {"name": "r²SCAN", "program": "dft", "known_error": "These runs use's own PAW data, which differ from the ground state's."}, "notes": ["The gradients are for atoms at rest. Vzz is the tensor's principal value of largest size. A coupling is the size of eQVzz/h, for the isotope's tabulated quadrupole moment Q (Stone, IAEA, INDC(NDS)-0833, 2021). A site's number counts its element's sites in the structure's order.", "Spin–orbit coupling is left out, which can move the gradients at and beside Hg and Pb. In our tests it moved some heavy elements' by next to nothing, and Bi's in Bi₂Se₃ by over half."], "caution": "Some of these results are doubtful; see the notes after them.", "structure": {"cell": {"a": 3.308, "c": 17.188}, "sites": [["Li", "1a", 0, 0, 0], ["Li", "2g", 0, 0, 0.1921], ["Li", "2g", 0, 0, 0.3836], ["Hg", "2h", 0.5, 0.5, 0.0954], ["Hg", "2h", 0.5, 0.5, 0.2867], ["Pb", "1d", 0.5, 0.5, 0.5]], "relaxed_in": "r²SCAN", "starting_structure": "a calculated one from the Open Quantum Materials Database"}, "values": {"sites": {"Li1": {"Vzz_1e21_V_per_m2": 0.01}, "Li2": {"Vzz_1e21_V_per_m2": 0.0}, "Li3": {"Vzz_1e21_V_per_m2": 0.0}, "Hg1": {"Vzz_1e21_V_per_m2": -1.54, "asymmetry": 0.0, "Vzz_axis": "along c", "isotope": "201Hg", "quadrupole_coupling_size_MHz": 14.5, "highest_NQR_line_MHz": 7.23}, "Hg2": {"Vzz_1e21_V_per_m2": 5.35, "asymmetry": 0.0, "Vzz_axis": "along c", "isotope": "201Hg", "quadrupole_coupling_size_MHz": 50.1, "highest_NQR_line_MHz": 25.1}, "Pb": {"Vzz_1e21_V_per_m2": -11.3, "asymmetry": 0.0}}}, "ground_state": {"method": "r²SCAN", "program": "dft", "energy_above_hull_meV_per_atom": 4, "magnetic_order": "none"}, "notes_on_the_results": {"notes": ["At Li2 and Li3, Vzz is under 0.005 in size, and is counted as zero.", "At Li1 and Pb, a coarser mesh of k-points may change the gradient by up to a quarter, or by 0.04 × 10²¹ V/m² where it is small.", "We haven't compared a gradient at Hg1, Hg2 and Pb with measurement, so the known error doesn't cover it.", "At Li1 the asymmetry comes out as 0.00, and 7Li's coupling and highest NQR line as 0.0099 and 0.0049 MHz. Only Vzz is given as a value, and it shows only that the gradient is near zero, since in a metal so small a one may be mostly the k-mesh's noise."]}, "run_times": {"this_property": ["r²SCAN single point with electric field gradients (10 atoms, 2,166 k-points): 56 s on 4 vCPUs (Intel Xeon).", "r²SCAN single point with electric field gradients on a coarser k-mesh as a check (10 atoms, 1,024 k-points): 56 s on 4 vCPUs (Intel Xeon).", "Together these used 7.5 vCPU-minutes."]}}